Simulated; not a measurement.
{"formula": "K2PtCl6", "space_group": "Fm-3m", "property": "effective masses", "method": {"name": "r²SCAN+rVV10 without spin–orbit coupling or phonons, as the bare bands' conductivity masses, averaged over each edge's carriers at 300 K", "program": "The DFT code and BoltzTraP2 26.3.1", "known_error": "We have no test on the edges of a gap that may lie between d levels, whose masses depend strongly on the functional."}, "notes": ["The distance to the next band is the least at one k-point, among the states within 0.1 eV of the edge.", "Spin–orbit coupling on its heavy atoms can change the masses markedly.", "Spin–orbit coupling splits a degenerate valence top, and in our tests on nine cubic crystals made the holes' density-of-states mass 1.8 times lighter.", "The remaining notes are on the crystal's structure and ground state.", "In our tests on compounds of Rh, Ir, Pd, Pt or Au with oxygen or a halogen, the gap in r²SCAN+rVV10 was typically 30 to 50% narrower than HSE06's, which may itself be too wide.", "With spin–orbit coupling a gap in r²SCAN+rVV10 is usually too narrow, so it needn't be nearer the real one than the gap without."], "values": {"electron_mass_mₑ": 0.65, "electron_density_of_states_mass_mₑ": 1.3, "effective_density_of_conduction_states_at_300_K_per_cm3": 3.8e+19, "conduction_bottom_at": "X", "distance_to_the_next_conduction_band_eV": 0.95, "hole_mass_mₑ": 2.5, "hole_density_of_states_mass_mₑ": 12, "effective_density_of_valence_states_at_300_K_per_cm3": 1.1e+21, "valence_top_at": "X", "distance_to_the_next_valence_band_eV": 0.0}, "structure": {"cell": {"a": 9.661}, "sites": [["K", "8c", 0.25, 0.25, 0.25], ["Pt", "4a", 0, 0, 0], ["Cl", "24e", 0.2407, 0, 0]], "relaxed_in": "r²SCAN+rVV10", "starting_structure": "a measured one from the Crystallography Open Database"}, "ground_state": {"method": "r²SCAN+rVV10", "program": "dft", "energy_above_hull_meV_per_atom": 0, "magnetic_order": "none"}, "notes_on_the_results": {"notes": ["Two bands meet at the valence top.", "The remaining notes are on the crystal's structure and ground state.", "An estimate puts this formula's other structure higher. It rests on a stored DFT result in the DFT code's r²SCAN, shifted by a fit to the scale of the DFT code's r²SCAN+rVV10. Only the shift depends on a structure that a learned potential relaxed."]}, "run_times": {"this_property": ["r²SCAN+rVV10 single point with band energies, 3 runs (9 atoms, 4×4×4 k-mesh): from 5 s (bands at 3 k-points) to 7 s (bands at 1 k-point) on 4 vCPUs (AMD EPYC), summing to 19 s.", "r²SCAN+rVV10 single point with band energies, 4 runs (9 atoms, 4×4×4 k-mesh): from 5 s (bands at 80 k-points) to 12 s (bands at 320 k-points) on 16 vCPUs (AMD EPYC), summing to 36 s.", "BoltzTraP2, band interpolation and Boltzmann transport (9 atoms, 7 bands, 298 irreducible k-points): 9 s on 4 vCPUs (AMD EPYC).", "Together these used 11 vCPU-minutes."]}}